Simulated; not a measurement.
{"step": "Rh(CH3CH(CH2)CH3)(PF3)2* → Rh(CH3C(CH2)CH3)(PF3)2* + H*", "abbreviations": {"CH3CH(CH2)CH3": "isobutyl, C4H9"}, "face": "RhAl(110)", "about": "Part of a network of reactions for the thermal atomic layer deposition of RhAl on itself. The slab was cut from the crystal at rev-vdW-DF2's lattice (a = 2.990 Å), and is 6.4 Å thick, with its lowest 50% of atoms held and Al and Rh outermost. In rev-vdW-DF2 it had the lowest surface energy of 8 endings of 5 low-index faces that aren't polar, each in its smallest cell, at chemical potentials midway between those of the film's equilibria with its two neighbouring solids. In rev-vdW-DF2's tests of this slab with Cl, CO and an adatom, a finer k-mesh than the energies' moved an energy of adsorption by up to 0.04 eV (2.3%), a wider cell (where the site was the same) by 0.009 eV (0.5%), and more held layers by 0.06 eV (3.7%), where the percentages are of those energies' mean size.", "method": "Plane-wave PAW DFT in our DFT code. rev-vdW-DF2 made the structures and vibrations, from starts that learned potentials proposed, and r²SCAN+rVV10, optB88-vdW and RPBE are single points on those structures. optB88-vdW is close kin to rev-vdW-DF2, so their agreement shows little, and RPBE has no dispersion, so it binds large fragments too weakly. A star marks what is adsorbed. Each fragment is alone in its cell on a clean face, where a film that grows is crowded and rough. Energies are electronic, with no zero-point energy unless they say so. The slab is Al56Rh56, with its lowest 56 atoms held, in a cell of 1.77 nm² by 25 Å, with a dipole correction. Its k-mesh is 2×2 shifted for structures and 2×2 shifted for energies, which are extrapolated from a Gaussian smearing of 0.2 eV. Each energy had a search for lower electronic states. rev-vdW-DF2's also tested for a magnet, and the other methods have spin only where it found one. Wavenumbers are with the slab held still, so by the reduced mass the stretch of a bond to one of its atoms is too low, by up to about half where that atom is much the lighter. Reactants and products are each at their lowest found, and apart, from runs that aren't among those timed here. Atoms count as bonded within 1.22 times the sum of their covalent radii plus 0.1 Å, and hollows of different stacking aren't told apart.", "search": "The learned potential PET-MAD began 18 scans and 40 guesses with the bonds half made, and refined the lowest, which it also tried at 24 other places. Another learned potential climbed from 32 copies of the lowest tops. DFT tried 3 of the lowest paths, and a lower one may exist. Moves between sites and conformers are taken to be faster than the step. One calculator jumped between all these structures, which is the likely cause of any warning on its trajectory's energy.", "known_errors": ["Against 15 barriers of small molecules on Ru, Rh, Ir and NiAl, derived from measurements (three are those of functionals that match molecular beams, one of them RPBE), the mean absolute error was 0.41 eV (46% of the mean size) in rev-vdW-DF2, 0.50 (55%) in r²SCAN+rVV10, 0.35 (39%) in optB88-vdW and 0.16 (18%) in RPBE. On average rev-vdW-DF2 put the 7 from the gas 0.56 eV (77%) too low, the 5 splittings on the surface 0.29 eV (31%) too low and the 3 recombinations 0.28 eV (22%) too high. In rev-vdW-DF2, 29 differences between them of over 0.2 eV (0.87 on average) were 58% off, and 86% had the right sign. So rev-vdW-DF2 missed our pass mark (0.2 eV and 25%, with differences under 50% off and 85% right in sign). RPBE met it. Trends between faces are barely tested. No measured case had a halogen, a precursor or a large ligand, or was on Mo or a silicide.", "In all 26 whole reactions that were checked against tabulated enthalpies (of metal halides, carbonyls and RuO₄), all four methods put the way from the gaseous precursor to the film too far uphill, by a mean 1.6 to 1.9 eV a molecule (47% to 57% of the mean size). Their spread doesn't show this error, and how it's shared among the steps is unknown.", "A random 162 steps were searched again on PET-MAD alone, about three times as hard and from another seed. In rev-vdW-DF2 its top was over 0.1 eV lower (about 14% of a typical barrier) in 24, and that much higher in 11. Only 10 of the lower ones were converged saddles that lead to the products, and those were at most 0.5 eV lower.", "As a test of the program alone, VASP made r²SCAN+rVV10 single points on the same structures for 1099 steps of smaller fragments without spin. Its barriers differed from our DFT code's by a mean 0.004 eV (0.6% of their mean size), and by at most 0.03."], "outcome": "The top is a saddle that was converged on DFT's forces, with a negative curvature along its mode. DFT relaxations from its two sides gave the structures before and after it. Those could stop at 0.05 eV/Å, so either may be a shelf and no true minimum.", "top_above_the_reactants_eV": {"rev-vdW-DF2": 0.54, "r²SCAN+rVV10": 0.57, "optB88-vdW": 0.54, "RPBE": 0.58, "range": "0.04 eV, 7% of their mean size (0.03 eV without RPBE)"}, "reaction_energy_eV": {"rev-vdW-DF2": -0.32, "r²SCAN+rVV10": -0.43, "optB88-vdW": -0.32, "RPBE": -0.39, "range": "0.11 eV, 30% of their mean size (0.11 eV without RPBE)", "signs": "agree"}, "rates": {"about": "By transition-state theory, at kT/h over the highest in free energy of the top and the two sides, with no tunnelling, diffusion or count of equivalent paths. Where two fragments meet, a constant is per site, and is to be multiplied by both coverages. The adsorbate's atoms vibrate harmonically on a rigid slab, with imaginary modes and those under 50 cm⁻¹ raised to that, which understates the entropy of what is loosely bound.", "°C": [200, 300, 400], "forward": {"rev-vdW-DF2_zero_point_change_to_the_top_eV": -0.17, "rev-vdW-DF2_prefactor_over_the_top_at_300_°C_per_s": "1.9e+13", "log10_rate_constant_per_s": {"rev-vdW-DF2": [9.3, 10.1, 10.6], "r²SCAN+rVV10": [8.9, 9.7, 10.4], "optB88-vdW": [9.2, 10.0, 10.6], "RPBE": [8.8, 9.7, 10.3], "range": [0.5, 0.4, 0.3], "range_without_RPBE": [0.4, 0.4, 0.2]}}, "backward": {"rev-vdW-DF2_zero_point_change_to_the_top_eV": -0.03, "rev-vdW-DF2_prefactor_over_the_top_at_300_°C_per_s": "3.6e+12", "log10_rate_constant_per_s": {"rev-vdW-DF2": [3.7, 5.3, 6.4], "r²SCAN+rVV10": [2.2, 4.0, 5.3], "optB88-vdW": [3.7, 5.3, 6.4], "RPBE": [2.6, 4.3, 5.6], "range": [1.5, 1.3, 1.1], "range_without_RPBE": [1.5, 1.3, 1.1]}}}, "in_rev-vdW-DF2": {"apart": {"Rh(CH3CH(CH2)CH3)(PF3)2*": "Rh to 2 Al and 2 Rh; P to 1 Rh", "Rh(CH3C(CH2)CH3)(PF3)2*": "Rh to 2 Al and 2 Rh", "H*": "H to 1 Al and 2 Rh"}, "along_the_path": {"before": {"eV_against_the_top_on_the_structures_mesh": -0.55, "parting_C5–H6_Å": 1.15, "bonded": "Rh to 2 Al and 2 Rh; P to 1 Rh"}, "top": {"eV_against_the_top_on_the_structures_mesh": 0.0, "parting_C5–H6_Å": 1.6, "bonded": "Rh to 2 Al and 2 Rh; H to 1 Rh"}, "after": {"eV_against_the_top_on_the_structures_mesh": -0.86, "parting_C5–H6_Å": 3.03, "bonded": "Rh to 2 Al and 2 Rh; H to 1 Rh"}}, "at_the_top": {"bonds_to_the_slab_Å": {"Rh1–Al(s)": [2.42, 2.52], "Rh1–Rh(s)": [2.91, 2.92], "H6–Rh(s)": [1.73]}, "own_bonds_Å": {"C2–C5": 1.41, "C5–C7": 1.51, "C5–C11": 1.51, "Rh1–P16": 2.2, "F15–P16": 1.59, "P16–F17": 1.6, "P16–F18": 1.59, "Rh1–P20": 2.19, "F19–P20": 1.59, "P20–F21": 1.59, "P20–F22": 1.59}, "bader_charge_e": -0.97, "bader_charges_e": {"Rh1": -0.77, "C2": -0.13, "C5": -0.0, "C7": 0.01, "C11": 0.03, "F15": -0.81, "P16": 2.34, "F17": -0.82, "F18": -0.79, "F19": -0.81, "P20": 2.36, "F21": -0.82, "F22": -0.79}, "work_function_eV": {"clean": 5.02, "with_it": 4.96}, "d_band_centre_of_the_bonded_atoms_when_clean_eV": -1.62, "largest_move_of_a_slab_atom_Å": 0.09, "wavenumbers_cm-1": "620i 24 33 37 43 44 64 68 75 86 92 100 124 140 154 171 182 190 210 220 258 261 274 292 323 338 353 364 379 416 477 488 594 676 741 759 760 765 775 782 790 804 826 885 923 964 1010 1012 1172 1248 1335 1352 1355 1408 1417 1424 1442 1471 2888 2927 2953 2962 2998 3027 3042 3115", "structure_Å": "Rh1 0.00 0.00 1.87; C2 1.85 1.03 3.31; H3 1.38 0.39 4.05; H4 1.49 2.07 3.27; C5 3.22 0.82 3.06; H6 3.40 0.53 1.50; C7 4.11 2.04 3.08; H8 4.29 2.33 4.13; H9 5.09 1.86 2.60; H10 3.63 2.91 2.60; C11 3.87 -0.44 3.58; H12 3.97 -0.37 4.68; H13 4.87 -0.58 3.16; H14 3.27 -1.34 3.36; F15 -0.97 -2.99 2.83; P16 0.17 -1.89 2.98; F17 1.40 -2.90 2.99; F18 0.09 -1.75 4.56; F19 -1.41 2.78 3.11; P20 -1.45 1.20 3.00; F21 -3.02 1.02 2.87; F22 -1.39 0.94 4.57; Al(s) -1.23 -0.84 -0.05; Al(s) 1.35 0.97 -0.02; Rh(s) -1.17 1.80 -0.11; Rh(s) 1.29 -1.68 -0.13; Rh(s) 3.76 0.06 -0.12"}}, "notes": ["Whatever has over nine atoms other than H is in a wider cell than the rest. Each energy is taken against its own cell's clean slab.", "Past the top further bonds part, to give Rh(PF3)2* + CH3C(CH2)CH3* + H*, so the path doesn't end at the equation's products, and any backward rate follows only from detailed balance."], "doubts": ["Some of these results are doubtful; see the notes after them."], "notes_on_the_results": {"doubts": ["Rh(CH3C(CH2)CH3)(PF3)2* is 0.21 eV higher in rev-vdW-DF2 in the lowest pose found with no bond past the usual limit."]}, "run_times": ["a search for a fragment's poses with the learned potential PET-MAD (134 atoms): 1,257 s on 16 vCPUs (AMD EPYC).", "a search for a step's saddles with the learned potential PET-MAD (134 atoms): 2,827 s on 16 vCPUs (Intel Xeon).", "rev-vdW-DF2 search for a saddle and its ends in our DFT code, with the learned potential PET-MAD choosing the steps (134 atoms): 2,637 s on 16 vCPUs (AMD EPYC).", "rev-vdW-DF2 relaxation of a slab in our DFT code (112 atoms): 67 s on 16 vCPUs (AMD EPYC).", "rev-vdW-DF2 single point on a slab in our DFT code, with a search for lower electronic states, 3 runs (112 to 134 atoms): 44 to 869 s each on 16 vCPUs (AMD EPYC, Intel Xeon).", "r²SCAN+rVV10 single point on a slab in our DFT code, with a search for lower electronic states, 2 runs (112 to 134 atoms): 207 to 688 s each on 16 vCPUs (AMD EPYC, Intel Xeon).", "optB88-vdW single point on a slab in our DFT code, with a search for lower electronic states, 2 runs (112 to 134 atoms): 58 to 226 s each on 16 vCPUs (AMD EPYC, Intel Xeon).", "RPBE single point on a slab in our DFT code, with a search for lower electronic states, 2 runs (112 to 134 atoms): 45 to 107 s each on 16 vCPUs (AMD EPYC, Intel Xeon).", "searches for saddles and their ends with a learned potential, and not DFT (134 atoms): 27 s on one shared H100.", "rev-vdW-DF2 force constants of an adsorbate by finite differences in our DFT code, 4 runs (134 atoms): 786 to 3,485 s each on 16 vCPUs (AMD EPYC, Intel Xeon)."]}